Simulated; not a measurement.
{"formula": "PbCeCuSe4", "space_group": "P2_1/m", "property": "Bader charges", "method": {"name": "r²SCAN, with Bader's analysis of the density", "program": "our DFT code", "known_error": "In our tests on over 100 crystals, our DFT code's and VASP's mean charges of an element differed by 0.01 e in the median, and by about 0.3 e at most, in perchlorates, where our DFT code's match a calculation with all the electrons."}, "notes": ["Sites are numbered by element in the order of the structure's list, and are given only where an element's atoms differ by 0.05 e or more.", "A Bader charge is not an oxidation state: in a salt it's usually smaller, and in an alloy it also counts how the atoms share the space.", "Our own script averages the atoms' charges, and gives any maximum of the density on a bond between two like atoms of a non-metal or metalloid to those atoms.", "Electrons between the atoms, as in an electride, count as an atom's unless the density has a maximum there.", "The values leave out spin–orbit coupling.", "The remaining notes are on the crystal's structure and ground state.", "r²SCAN leaves the 4f electron of trivalent Ce at the Fermi level, which can make an insulator a metal. A partly filled 4f shell has several states in r²SCAN, and a calculation can end in one that is up to 0.1 eV per atom above the lowest."], "caution": "The crystal's structure or ground state is in some doubt; see the notes after the results.", "values": {"mean_charges_e": {"Pb": 1.05, "Ce": 1.82, "Cu": 0.38, "Se": -0.81}, "charges_of_unlike_sites_e": {"Se1": -0.98, "Se2": -0.93, "Se3": -0.67}, "mean_basin_volumes_Å3": {"Pb": 25.4, "Ce": 19.8, "Cu": 13.5, "Se": 28.8}}, "structure": {"cell": {"a": 7.243, "b": 5.729, "c": 8.76, "beta": 107.1}, "sites": [["Pb", "2e", 0.211, 0.25, 0.4465], ["Ce", "2e", 0.2314, 0.25, 0.9394], ["Cu", "2e", 0.7535, 0.25, 0.8222], ["Se", "2e", 0.9244, 0.25, 0.0988], ["Se", "2e", 0.9317, 0.25, 0.6271], ["Se", "4f", 0.4843, 0.5095, 0.7671]], "relaxed_in": "r²SCAN", "starting_structure": "a calculated one from the Alexandria database"}, "ground_state": {"method": "r²SCAN", "program": "our DFT code", "energy_above_hull_meV_per_atom": 36, "magnetic_order": "antiferromagnetic", "kind_of_order_is_decided_in_this_method": false}, "notes_on_the_results": {"notes": ["The remaining notes are on the crystal's structure and ground state.", "The magnetic order is undecided, since the lowest states are too close to rank with confidence. Only some starts reach its moments, and DFT often gives such a metal moments that the real one lacks, so this one's may not be real.", "In its magnetic order, a distortion shifts atoms by up to 0.02 Å, which is averaged out in the structure that is given."]}, "run_times": {"this_property": ["Our DFT code, r²SCAN single point with Bader charges, with its SCF unconverged (28 atoms, 144 k-points, spin-polarised): 14 min on 16 vCPUs (AMD EPYC).", "Our DFT code, r²SCAN single point with Bader charges (28 atoms, 144 k-points, spin-polarised): 49 min on 32 vCPUs (Intel Xeon).", "Together these used 30 vCPU-hours."]}}